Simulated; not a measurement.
{"formula": "Y2NiIrAl", "space_group": "Imm2", "property": "optical response and colour of a metal", "method": {"name": "r²SCAN", "program": "dft", "known_error": "In our tests on 21 metals, its reflectance near 633 nm missed the measured one by 4 percentage points in the median, but by 19 to 28 in copper, TiN and AuAl₂, and in an earlier test by 38 in VN."}, "notes": ["The spectrum is that of independent particles, without local fields or spin–orbit coupling. The free electrons' damping isn't calculated, but taken as 0.1 eV. The transitions between bands are smeared by 0.1 eV, and their lifetimes, which would smooth peaks and dips, are left out.", "A reflectance is a flat surface's at normal incidence, and the colour is that of its mirror reflection in daylight. They and ε are means over polarisations. The film is free-standing and has that mean ε, and the sunlight is AM1.5G. The sphere is far smaller than the wavelength, and a value for a range is a mean over photon energy.", "The lowest plasmon is taken as the first energy at which ε₁ rises through zero with an ε₂ under 2, or under 5 if that zero is sharp. The strongest peak of energy loss can lie far higher. Over 8 eV ε₁ often grazes zero, so the plasmon can be many eV wide, and another zero could have counted. Its energy hasn't been tested against measurement."], "values": {"unscreened_plasma_energy_of_free_electrons_eV": 4.01, "least_unscreened_plasma_energy_over_polarisations_eV": 2.53, "polarisation_of_plasmon_and_onset": "along a", "lowest_plasmon_eV": 14.03, "interband_onset_eV": null, "reflectance_percent": {"450 nm": 49, "550 nm": 49, "633 nm": 53, "650 nm": 54}, "permittivity_at_633_nm": {"ε1": -0.37, "ε2": 17}, "interband_ε2": {"0.5 eV": 50, "0.75 eV": 44, "1 eV": 27, "1.25 eV": 23, "1.5 eV": 20, "2 eV": 16, "3 eV": 11, "5 eV": 7.0}, "plasmonic_quality_−ε1/ε2_at_633_nm": 0.02, "colour_CIELAB": {"L*": 76, "a*": 2, "b*": 1, "C*": 2}, "sunlight_absorbed_by_an_opaque_piece_percent": 42, "daylight_through_a_10_nm_film_percent": 28, "width_of_hyperbolic_range_eV": 0.0, "absorption_of_a_small_sphere_in_water_um2_per_um3": {"400 to 700 nm": 18, "700 to 1350 nm": 5.7}, "mean_interband_ε2_from_800_to_2500_nm": 32}, "structure": {"cell": {"a": 4.145, "b": 8.469, "c": 5.538}, "sites": [["Y", "4d", 0, 0.2996, 0], ["Ni", "2a", 0, 0, 0.2517], ["Ir", "2a", 0, 0, 0.7241], ["Al", "2b", 0, 0.5, 0.5003]], "relaxed_in": "r²SCAN", "starting_structure": "a calculated one from the Open Quantum Materials Database"}, "ground_state": {"method": "r²SCAN", "program": "dft", "energy_above_hull_meV_per_atom": 3, "magnetic_order": "none"}, "notes_on_the_results": {"notes": ["The free electrons' plasma energy is 4.01 eV (5.3 along a, 3.8 along b and 2.5 along c). The plasmon is given for light polarised along a, where the crystal conducts best. That polarisation's ε₁ first rises through zero at 6.45 eV, but with an ε₂ of 4.5 that is too damped to count as a plasmon. With such a loss a zero counts only if its width is under a fifth of its energy, and this one's width is 1.78 eV. The lowest zero that is sharp, or has little loss, is the plasmon at 14.03 eV.", "For light polarised along a, the ε₂ of the transitions between bands is already over 1 at 0.3 eV, the lowest energy that is looked at, so no onset is given. A clear window, in which it stays under 1 just above the plasmon, is looked for only where the plasmon lies under 5 eV.", "At 633 nm, by axis, ε is −5.6 + 11i along a, 0.34 + 12i along b and 4.2 + 27i along c. Depending on the polarisation, it reflects 57% along a, 45% along b and 56% along c, a contrast of 12 points.", "The absorption of a small sphere of it in water has no strong, clear peak between 0.5 and 5 eV, but rises to 73 μm² per μm³ by 5 eV. The sphere's plasmon needs ε₁ near −3.5 and a small ε₂.", "From 0.39 eV to 3.50 eV, ε₁ is negative for one polarisation and positive for another, and that is the widest of several such stretches. But to count as hyperbolic it has to be larger in size than ε₂ in both, and no such range is 0.05 eV wide. Within that stretch it comes nearest at 1.16 eV, where ε is −23 + 28i along a, −8.0 + 20i along b and 12 + 25i along c."]}, "run_times": {"this_property": ["r²SCAN single point with independent-particle optics (5 atoms, 675 k-points, 80 bands, k·p interpolation between the k-points): 70 s on 4 vCPUs (AMD EPYC)."]}}